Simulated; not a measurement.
{"formula": "NiMn2O8", "space_group": "P-3", "property": "effective masses", "method": {"name": "r²SCAN+U+rVV10 without spin–orbit coupling or phonons, as the bare bands' conductivity masses, averaged over each edge's carriers at 300 K", "program": "The DFT code and BoltzTraP2 26.3.1", "known_error": "We have no test on magnets, whose masses depend strongly on the functional and the U."}, "notes": ["A carrier's mass is the harmonic mean over directions.", "The distance to the next band is the least at one k-point, among the states within 0.1 eV of the edge.", "A density-of-states mass is that of one band with both spins which would hold as many carriers.", "The moments are held in their order, which a real crystal may have lost at 300 K. Another order, even of nearly the same energy, can halve or double a heavy mass.", "These masses can depend strongly on the U, and with the same U two codes differed by a quarter in one of our tests. Real carriers in such a crystal may hop as small polarons, which are left out.", "Coordinates of k are in the reciprocal axes of the conventional cell.", "The remaining notes are on the crystal's structure and ground state.", "In our tests on oxides of divalent Mn or Ni, the gap in r²SCAN with a U was mostly too narrow, by up to 1.8 eV.", "r²SCAN+U+rVV10 can choose the wrong magnetic order, or give one to a crystal that really has none."], "caution": "The crystal's structure or ground state is in some doubt; see the notes after the results.", "structure": {"cell": {"a": 4.933, "c": 6.793}, "sites": [["Ni", "1a", 0, 0, 0], ["Mn", "2d", "1/3", "2/3", 0.2518], ["O", "2d", "1/3", "2/3", 0.482], ["O", "6g", 0.0417, 0.3446, 0.1724]], "relaxed_in": "r²SCAN+U+rVV10 (U = 2.4 eV on Ni and 1.7 eV on Mn)", "starting_structure": "a guess, made by putting other elements into another crystal's structure, and relaxing or resizing it with learned potentials"}, "values": {"electron_mass_mₑ": 2.0, "electron_masses_by_direction_mₑ": {"in the ab plane": 2.1, "along c": 1.9}, "electron_density_of_states_mass_mₑ": 2.0, "effective_density_of_conduction_states_at_300_K_per_cm3": 6.9e+19, "conduction_bottom_at": "near k = (0.33, 0.33, 0.09)", "distance_to_the_next_conduction_band_of_its_spin_eV": 0.37, "distance_to_the_conduction_bottom_of_the_other_spin_eV": 0.23, "hole_mass_mₑ": 2.3, "hole_masses_by_direction_mₑ": {"in the ab plane": 1.7, "along c": 12}, "hole_density_of_states_mass_mₑ": 4.3, "effective_density_of_valence_states_at_300_K_per_cm3": 2.3e+20, "valence_top_at": "L", "distance_to_the_next_valence_band_of_its_spin_eV": 0.15, "distance_to_the_valence_top_of_the_other_spin_eV": 0.38}, "ground_state": {"method": "r²SCAN+U+rVV10", "program": "dft", "energy_above_hull_meV_per_atom": 381, "magnetic_order": "ferromagnetic", "kind_of_order_is_decided_in_this_method": false}, "notes_on_the_results": {"notes": ["The remaining notes are on the crystal's structure and ground state.", "The magnetic order is undecided, since the lowest states are too close to rank with confidence.", "The gap depends on the order: in r²SCAN+U+rVV10 and on the same k-points, another state, with opposed spins and no net moment, has a gap that is 0.10 eV wider."]}, "run_times": {"this_property": ["r²SCAN+U+rVV10 single point with band energies, 6 runs (11 atoms, 288 k-points, spin-polarised): from 10 s (bands at 1 k-point) to 23 s (bands at 259 k-points) on 16 vCPUs (AMD EPYC), summing to 1.8 min.", "BoltzTraP2, band interpolation and Boltzmann transport (11 atoms, 11 bands, 574 irreducible k-points): 8 s on 4 vCPUs (Intel Xeon).", "Together these used 29 vCPU-minutes."]}}